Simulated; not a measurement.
{"formula": "YCu2Ga", "space_group": "P6_3/mmc", "property": "relaxed structure and formation energy", "method": {"name": "r²SCAN", "program": "dft", "known_error": "On alloys and other crystals with few anions or none in our tests, it missed measured formation enthalpies by 0.05 eV per atom and volumes by 1.5% on average. Its competing phases and elements may have used any of our builds. Put on one zero, their energies agreed within 0.13 meV per atom in nine of ten, but about one magnetic run in fifty ended in another state."}, "notes": ["A learned potential took the relaxation's first steps, and DFT finished it. No distortion of lower symmetry was looked for, except any that an order of spins or orbitals brings, so the crystal may be unstable against one.", "The hull is built from a list of measured and predicted phases of these elements, in the same method. Most of those were relaxed by a learned potential and then loosely by DFT, which in a few left the potential's cell as it was.", "In our tests the cohesive energies of 22 transition metals missed by 0.4 eV per atom on average, and a compound carries its elements' errors in proportion.", "The states at the Fermi level are averaged over about 0.1 eV.", "The formation energy is relative to hcp Y (ferromagnetic in r²SCAN, unlike the real metal; the moments lower that metal by about 40 meV per Y atom), fcc Cu and α-Ga."], "structure": {"cell": {"a": 4.245, "c": 8.729}, "sites": [["Y", "2c", "1/3", "2/3", 0.25], ["Cu", "4f", "1/3", "2/3", 0.5748], ["Ga", "2a", 0, 0, 0]], "relaxed_in": "r²SCAN", "before_relaxation": {"source": "a calculated one from the Alexandria database", "space_group": "P6_3/mmc", "cell": {"a": 4.308, "c": 8.67}, "sites": [["Y", "2c", "1/3", "2/3", 0.25], ["Cu", "4f", "1/3", "2/3", 0.5797], ["Ga", "2a", 0, 0, 0]]}}, "values": {"formation_energy_eV_per_atom": -0.395, "energy_above_hull_meV_per_atom": 56, "cohesive_energy_eV_per_atom": 4.08, "band_gap_eV": 0.0, "states_at_fermi_level_per_eV_per_atom": 0.57, "unenhanced_sommerfeld_coefficient_mJ_per_K2_per_mol_of_atoms": 1.33, "density_g_per_cm3": 6.97, "volume_Å3_per_atom": 17.03, "magnetic_order": "none", "dimensions_of_bonding": 3, "is_polar": false, "nearest_neighbours_Å": {"Cu–Ga": 2.54, "Y–Cu": 2.83}, "neighbours": {"Y": "8 Cu (2 at 2.83 and 6 at 2.89 Å) and 6 Ga at 3.28 Å", "Cu": "3 Ga at 2.54 Å, 4 Cu (3 at 2.78 and 1 at 3.06 Å) and 4 Y (1 at 2.83 and 3 at 2.89 Å)", "Ga": "6 Cu at 2.54 Å and 6 Y at 3.28 Å [distorted icosahedron]"}, "lowest_mixture_of_other_formulas": [{"formula": "YCuGa", "space_group": "Pnma", "share_of_atoms": 0.5, "formation_energy_eV_per_atom": -0.58, "structure_is_from": "Alexandria"}, {"formula": "YCu4Ga", "space_group": "Cmmm", "share_of_atoms": 0.5, "formation_energy_eV_per_atom": -0.321, "structure_is_by_analogy": true}], "energy_above_that_mixture_meV_per_atom": 56}, "notes_on_the_results": {"notes": ["Another structure of this formula, one built by analogy in space group Fm-3m, lies 58 meV per atom above the crystal.", "No lower state came from starting with parallel or opposed spins."]}, "run_times": {"relaxation_and_ground_state": ["The learned potential PET-MAD, first guess at the structure, which DFT may not use (8 atoms): 11 s on 4 vCPUs (AMD EPYC).", "r²SCAN single point, 8 runs: from 8 s (8 atoms, 256 k-points, light settings) to 27 s (16 atoms, 128 k-points, spin-polarised, light settings) on 4 vCPUs (AMD EPYC), summing to 1.9 min.", "r²SCAN single point, 2 runs (16 atoms, 128 k-points, spin-polarised, light settings): 12 to 14 s each on 16 vCPUs (AMD EPYC).", "r²SCAN relaxation (8 atoms, 405 k-points, 5 steps): 15 s on 4 vCPUs (AMD EPYC).", "r²SCAN relaxation (8 atoms, 864 k-points, 5 steps): 11 s on 16 vCPUs (AMD EPYC).", "r²SCAN single point with band energies (8 atoms, 405 k-points, bands at 158 k-points): 19 s on 4 vCPUs (AMD EPYC).", "Together these used 21 vCPU-minutes."]}}